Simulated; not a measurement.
{"formula": "MnSn5Cl12", "space_group": "C2/m", "property": "magnetic ground state among collinear orders", "method": {"name": "r²SCAN+U+rVV10 (U = 1.7 eV on Mn)", "program": "dft", "known_error": "On oxides and halides with a U in our tests, it told rightly whether a magnet has a net moment or is an antiferromagnet in 158 of 184, missed measured ordered moments by 0.3 μB on average, and gave an order to 10 of 11 that really have none. Its competing phases and elements may have used any of our builds. Put on one zero, their energies agreed within 0.13 meV per atom in nine of ten, but about one magnetic run in fifty ended in another state."}, "notes": ["The moments are spins alone, and a site's is that within a sphere whose radius is about 0.4 of its atom's shortest bond.", "The values with spin–orbit coupling rest on a further run, with no atom moved and the spins started along c. All the others leave it out.", "In our tests on five chlorides and bromides, the gap in r²SCAN with a U was up to 1.5 eV too narrow."], "caution": "Some of these results are doubtful; see the notes after them.", "values": {"magnetic_order": "ferromagnetic", "kind_of_order_is_decided_in_this_method": false, "net_moment_μB_per_formula_unit": 5.0, "magnetisation_T": 0.11, "site_moments_μB": {"Mn": 4.52}, "with_spin_orbit": {"sizes_of_spin_moments_μB": {"Mn": 4.52}, "net_spin_moment_μB_per_formula_unit": 5.0}, "without_it_on_the_same_k_points": {"sizes_of_spin_moments_μB": {"Mn": 4.52}, "net_spin_moment_μB_per_formula_unit": 5.0}, "list_of_orders": [{"order": "spins opposed in 2/3 of the Mn–Mn pairs at 7.18 Å and all at 11.61 Å", "energy_meV_per_magnetic_atom": -0.3}, {"order": "spins opposed in 2/3 of the Mn–Mn pairs at 7.18 Å and none at 11.61 Å", "energy_meV_per_magnetic_atom": -0.3}, {"order": "spins opposed in none of the Mn–Mn pairs at 7.18 Å and all at 11.61 Å", "energy_meV_per_magnetic_atom": 0.0}, {"order": "parallel spins", "energy_meV_per_magnetic_atom": 0}]}, "structure": {"cell": {"a": 7.184, "b": 12.442, "c": 11.612, "beta": 101.93}, "sites": [["Mn", "2a", 0, 0, 0], ["Sn", "2d", 0, 0.5, 0.5], ["Sn", "4g", 0, 0.3333, 0], ["Sn", "4h", 0, 0.1677, 0.5], ["Cl", "4i", 0.1187, 0, 0.3698], ["Cl", "4i", 0.2615, 0, 0.8791], ["Cl", "8j", 0.1916, 0.1509, 0.1219], ["Cl", "8j", 0.1231, 0.3358, 0.3616]], "relaxed_in": "r²SCAN+U+rVV10 (U = 1.7 eV on Mn)", "starting_structure": "a calculated one from the Alexandria database"}, "ground_state": {"method": "r²SCAN+U+rVV10", "program": "dft", "energy_above_hull_meV_per_atom": 88}, "notes_on_the_results": {"notes": ["By their coarse meshes of k-points, the list's energies can be several meV off.", "The magnetic order is undecided, since the lowest states are too close to rank with confidence. One of them has opposed spins and no net moment, and the values are for another. The spins lie 7.2 Å or more apart and hardly couple, so they would be paramagnetic at all but the lowest temperatures.", "No state is clearly lower than this one, of those found from ten collinear starts. The list's distances and energies, per Mn, are from rougher runs with fewer k-points, on the structure relaxed from parallel spins. With the full k-points, and relaxed only where that promised a gain, the best other state lies 0.3 meV per Mn lower. That is so slight that parallel spins are shown by convention."]}}